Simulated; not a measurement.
{"formula": "Mn3Ni12Cu", "space_group": "P4/mmm", "property": "magnetocrystalline anisotropy and orbital moments", "method": {"name": "r²SCAN with spin–orbit coupling, in the projected form, by second variation, summed by tetrahedra", "program": "dft", "known_error": "On 20 ferromagnetic metals in our tests, given their measured structures and orders, it had the measured easy direction for 16 and the anisotropy constant within a factor of two for 10, but another order can reverse its sign. r²SCAN has no unique form for spins that can tilt. On 60 random magnets with small cells, in the DFT code but with smearing, older PAW data and coarser k-meshes, the spin–orbit part in its multicollinear form, which we trust less, differed from the projected form's by a median of 21%, and had the other sign for 6. In the projected form, second variation came within 10% of self-consistent runs for 56 of the 58 of those that had both."}, "notes": ["The anisotropy is for 0 K, and includes the dipolar energy. We haven't tested the orbital moments against measurements.", "An element's sites are numbered as they come in the structure.", "The remaining notes are on the crystal's structure and ground state.", "r²SCAN can give a metal moments that are too large, or that the real one lacks, and can choose the wrong order."], "structure": {"cell": {"a": 3.533, "c": 14.152}, "sites": [["Mn", "1a", 0, 0, 0], ["Mn", "2g", 0, 0, 0.2515], ["Ni", "1c", 0.5, 0.5, 0], ["Ni", "1d", 0.5, 0.5, 0.5], ["Ni", "2h", 0.5, 0.5, 0.2521], ["Ni", "4i", 0, 0.5, 0.1259], ["Ni", "4i", 0, 0.5, 0.3775], ["Cu", "1b", 0, 0, 0.5]], "relaxed_in": "r²SCAN", "starting_structure": "a calculated one from the Alexandria database"}, "values": {"anisotropy_constant_MJ_per_m3": -0.22, "anisotropy_energy_meV_per_magnetic_atom": -0.016, "easy_plane_at_right_angles_to": "c", "direction_is_clear_of_the_k_point_error": true, "field_that_turns_it_out_of_the_plane_T": 0.46, "spin_magnetisation_T": 1.22, "orbital_moments_μB": {"spins along c": {"Mn1": 0.012, "Mn2": 0.013, "Ni1": 0.037, "Ni2": 0.053, "Ni3": 0.037, "Ni4": 0.038, "Ni5": 0.04, "Cu": 0.009}, "spins along a": {"Mn1": 0.012, "Mn2": 0.013, "Ni1": 0.039, "Ni2": 0.045, "Ni3": 0.038, "Ni4": 0.037, "Ni5": 0.042, "Cu": 0.003}}}, "ground_state": {"method": "r²SCAN", "program": "dft", "energy_above_hull_meV_per_atom": 17, "magnetic_order": "ferromagnetic"}, "notes_on_the_results": {"notes": ["Spin–orbit coupling is added to the collinear state by second variation. In r²SCAN the spin moments within atomic spheres are Mn1 3.53, Mn2 3.53, Ni1 0.77, Ni2 0.66, Ni3 0.76, Ni4 0.75, Ni5 0.67, Cu 0.06 μB. The magnetic atoms are taken to be those of Mn1, Mn2, Ni1, Ni2, Ni3, Ni4 and Ni5.", "The spins lie in the plane at right angles to c. Along c they cost 0.0165 meV per magnetic atom more, so K = −0.224 MJ/m³, to within about 0.016 from the k-points and how they are summed.", "In meV per magnetic atom, the energy along a less that along c is made of −0.0095 from spin–orbit coupling in second variation with smearing, −0.0011 from removing the smearing and −0.0058 from the dipolar fields between the atoms (without a sample's shape). Half the change in each element's spin–orbit energy is Mn −0.0020, Ni −0.0141, Cu +0.0072. That splits what two elements cause together equally between them, and would add up to the first part if second order were exact.", "Orbital moments are means over a site's atoms, projected on orthogonalised (Löwdin) atomic orbitals, in second variation, and positive where parallel to the atom's spin.", "As a magnet it has no easy axis, and so no magnetic hardness.", "The dipolar part is summed over the spin density of the run without spin–orbit coupling. It leaves out each atom's field on itself, taking an atom to be all the points that lie nearest to it.", "In its projected form, r²SCAN sees the spin density only along the direction that is being tested, so a tilt of the spins away from that direction has no exchange field.", "The finest k-mesh has 2,904 points. The directions' energies are summed on it by tetrahedra, which have no smearing but converge more slowly with the k-mesh. The density, the spin and orbital moments and the elements' shares have a Gaussian smearing of 0.1 eV. The PAW data and the cutoff, of 528 eV, are the defaults of the DFT code."]}, "run_times": {"this_property": ["r²SCAN single point (16 atoms, 363 k-points, spin-polarised): 32 s on 8 vCPUs (Intel Xeon).", "NumPy and SciPy, dipolar sum over the spin density: 6 s on 8 vCPUs (Intel Xeon).", "r²SCAN single point with force-theorem magnetic anisotropy, continued from the converged state (16 atoms, 363 k-points, 2,904-point k-mesh for the non-self-consistent bands, spin-polarised): 6.5 min on 8 vCPUs (Intel Xeon).", "Together these used 57 vCPU-minutes."]}}